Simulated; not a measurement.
{"formula": "BiMgFe2O6", "space_group": "R3", "property": "magnetic ground state among collinear orders", "method": {"name": "r²SCAN+U (U = 2.5 eV on Fe)", "program": "dft", "known_error": "On oxides and halides with a U in our tests, it told rightly whether a magnet has a net moment or is an antiferromagnet in 158 of 184, missed measured ordered moments by 0.3 μB on average, and gave an order to 10 of 11 that really have none. Its competing phases and elements may have used one too. Put on one zero, their energies agreed within 0.13 meV per atom in nine of ten, but about one magnetic run in fifty ended in another state."}, "notes": ["The moments are spins alone, and a site's is that within a sphere whose radius is about 0.4 of its atom's shortest bond.", "A label such as Fe1 counts that element's sites, in the structure's order.", "The values with spin–orbit coupling rest on a further run, with no atom moved and the spins started along c. All the others leave it out.", "The polarisation is averaged over about 0.1 eV.", "Moments that are too large can reverse the polarisation's sign, as they do in iron."], "caution": "Some of these results are doubtful; see the notes after them.", "values": {"magnetic_order": "ferrimagnetic", "kind_of_order_is_decided_in_this_method": true, "net_moment_μB_per_formula_unit": 0.94, "magnetisation_T": 0.097, "site_moments_μB": {"Bi": 0.09, "Fe1": 3.91, "Fe2": -3.87, "O1": 0.11, "O2": 0.13}, "spin_polarisation_at_fermi_level_percent": 45, "with_spin_orbit": {"sizes_of_spin_moments_μB": {"Fe": 3.89}, "net_spin_moment_μB_per_formula_unit": 0.93}, "without_it_on_the_same_k_points": {"sizes_of_spin_moments_μB": {"Fe": 3.89}, "net_spin_moment_μB_per_formula_unit": 0.93}, "list_of_orders": [{"order": "the ground state's order (spins opposed in all of the Fe1–Fe2 pairs at 3.80 Å and all at 3.91 Å)", "energy_meV_per_magnetic_atom": -123}, {"order": "spins opposed in all of the Fe1–Fe2 pairs at 3.80 Å and none at 3.91 Å", "energy_meV_per_magnetic_atom": -86}, {"order": "spins opposed in 2/3 of the Fe1–Fe2 pairs at 3.80 Å and 2/3 at 3.91 Å", "energy_meV_per_magnetic_atom": -72}, {"order": "spins opposed in none of the Fe1–Fe2 pairs at 3.80 Å and all at 3.91 Å", "energy_meV_per_magnetic_atom": -56}, {"order": "parallel spins", "energy_meV_per_magnetic_atom": 0}]}, "structure": {"cell": {"a": 5.295, "c": 13.976}, "sites": [["Bi", "3a", 0, 0, 0], ["Mg", "3a", 0, 0, 0.4919], ["Fe", "3a", 0, 0, 0.2775], ["Fe", "3a", 0, 0, 0.7848], ["O", "9b", 0.0203, 0.6428, 0.5492], ["O", "9b", 0.0208, 0.4052, 0.051]], "relaxed_in": "r²SCAN+U (U = 2.5 eV on Fe)", "starting_structure": "a calculated one from the Alexandria database"}, "ground_state": {"method": "r²SCAN+U", "program": "dft", "energy_above_hull_meV_per_atom": 85}, "notes_on_the_results": {"notes": ["By their coarse meshes of k-points, the list's energies can be several meV off.", "Spins are opposed in all of the Fe1–Fe2 pairs at 3.78 Å and in all at 3.91 Å. The pairs that O bridges at over 140° are Fe–O–Fe at 3.91 Å (145°), all opposed.", "This is the lowest state found from nine collinear starts. The list's distances and energies, per Fe, are from rougher runs with fewer k-points, on the structure relaxed from parallel spins. With the two compared states relaxed and with the full k-points, this state lies 134 meV per Fe below parallel spins. The list leaves out further states, from −39 up.", "The electrons with a U may settle in several states, and this is the lowest that a search found in this cell.", "It isn't a half-metal: the majority spin has a gap of 1.88 eV, but the Fermi level lies 0.06 eV below it.", "The crystal comes out as a metal with its U, which suits insulators: a U favours moments, and an order of charges or orbitals that would open a gap can be missed."]}}